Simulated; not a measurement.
{"formula": "CsK2Sb", "space_group": "Fm-3m", "property": "point defect", "of": {"defect": "interstitial H"}, "method": {"name": "r²SCAN+rVV10 supercell at one k-point, searched from several starting structures in PBEsol, corrected for its size, and set against HSE06's band edges", "program": "VASP 6.6.1, with our DFT code for the band edges and the permittivity, and pydefect 0.10.1 for the correction", "known_error": "Hydrogen's levels were 0.07 eV from measured ones on average in eight semiconductors; formation energies were 0.5 eV off for Schottky and Frenkel pairs, nearly all in halides, and a like calculation of neutral oxygen vacancies was 0.8 eV off."}, "notes": ["Charges from +1 to −1 were calculated, in a supercell of 48 atoms whose images lie 12.1 Å apart. There, at one mean-value k-point, away from Γ, VASP relaxed ten defect structures with PBEsol, and then, with r²SCAN+rVV10, the best at each charge that the defect held. A relaxation stops, often at its first step in the second functional, once it is predicted to gain under 4 meV more in the first or 8 meV in the second, and that gain is counted. One that runs out of steps may have up to 50 meV left. The size correction (after Kumagai and Oba) uses a static permittivity of 13.3.", "H₂ is taken as no richer than at 1000 K and 1 bar, and all else is at 0 K.", "Only its likeliest places were calculated, so a lower one may have been missed. Only the nearest neighbours are listed, so longer bonds may be left out.", "The remaining notes are on the crystal's structure and ground state.", "The gap in r²SCAN+rVV10 is typically 20 to 30% too narrow, by our tests.", "With spin–orbit coupling a gap in r²SCAN+rVV10 is usually too narrow, so it needn't be nearer the real one than the gap without."], "caution": "Some of these results are doubtful; see the notes after them.", "values": {"host_band_gap_eV": 1.77, "stable_charges": [1, -1], "further_charges_may_be_stable": true, "transition_levels": [{"charges": "+1/-1", "above_valence_band_eV": 1.24, "below_conduction_band_eV": 0.53}], "formation_energy_with_fermi_level_at_valence_band_top_eV": {"+1": 0.49, "0": 1.77, "-1": 2.96}, "formation_energy_with_fermi_level_in_mid_gap_eV": 1.37, "growth_for_these_energies": {"favours_the_defect": "most", "chemical_potentials_from_elements_at_0_K_eV": {"H": -0.71}, "in_equilibrium_with": ["H₂ gas at 1000 K and 1 bar"]}, "capture_of_a_carrier": {"charge_before": -1, "captures": "hole", "zero_phonon_line_eV": 1.19, "relaxation_energy_eV": 0.62, "mean_phonon_energy_meV": 14, "huang_rhys_factor": 44.8, "classical_barrier_to_nonradiative_capture_eV": 0.13, "emission_peak_if_radiative_eV": 0.57, "emission_width_at_300_K_eV": 0.42}}, "structure": {"cell": {"a": 8.547}, "sites": [["Cs", "4a", 0, 0, 0], ["K", "8c", 0.25, 0.25, 0.25], ["Sb", "4b", 0.5, 0.5, 0.5]], "relaxed_in": "r²SCAN+rVV10", "starting_structure": "a calculated one from the Materials Project"}, "ground_state": {"method": "r²SCAN+rVV10", "program": "our DFT code", "energy_above_hull_meV_per_atom": 0, "magnetic_order": "none"}, "notes_on_the_results": {"notes": ["Aligned by the mean electrostatic potential, HSE06's valence-band top lies 0.20 eV below r²SCAN+rVV10's, and its conduction-band bottom 0.12 eV below r²SCAN+rVV10's, whose gap is 1.69 eV with the supercell's settings. These values leave out spin–orbit coupling, which narrows the ground state's gap by 0.15 eV. Unless it is said below, a deep level stays put while those edges move, so its depth changes by that edge's shift.", "The level (+1/−1) takes more than one electron at once, but there the charge 0 lies 0.05 eV higher, so near that a negative U isn't shown.", "At a charge of +1, it has 1 Sb at 1.77 Å. At a charge of −1, it has 2 K at 2.37 Å and 2 Cs at 2.63 to 2.69 Å, and one Cs atom has moved 0.7 Å towards it.", "At a charge of −1 the defect can capture a hole from the valence-band top, which frees 1.19 eV. The atoms then move, by 9.1 amu^½ Å in mass-weighted distance, and give 0.62 eV to phonons, so the emission peaks at 0.57 eV. Of that relaxation, 0.13 eV is the correction for the cell's size, mostly for the ions' polarisation beyond it. The motion and its forces are only those within the cell. By the forces that set off that motion, the phonons' mean energy is 14 meV, and so the Huang–Rhys factor is 45. That makes the band 0.22 eV wide at half its height in the cold, and 0.42 eV at 300 K. The two states' parabolas cross 0.13 eV up, which is the classical barrier to capture without light. Any error in HSE06's gap passes into these energies. This capture is at the level (0/−1), 1.19 eV above the valence-band top and 0.58 eV below the conduction-band bottom. That isn't among the levels above, since the state at a charge of 0 misses being stable by 0.05 eV where it comes nearest. In that state, with one unpaired electron and 51% of the atoms' spin on one Sb and one H, it has 1 Sb at 2.09 Å and 1 K at 2.54 Å. Stiff modes rule the phonons' mean energy, so the Huang–Rhys factor is a lower bound. In our tests in GaN, this method's emission peaks were 0.15 to 0.9 eV too low.", "Not every starting structure settled in the search for a distortion that traps an electron at a charge of +1, so a lower state at a charge of 0 may have been missed.", "These further numbers aren't settled. At a charge of 0 the search for a trapped electron found one that is bound by 0.99 eV, but its level reached the gap's other edge, where this method can't follow it."]}, "run_times": {"this_property": ["Our DFT code, r²SCAN single point, 2 runs (4 atoms): 3 s (4×4×4 k-mesh) and 3 s (6×6×6 k-mesh) on 4 vCPUs (AMD EPYC).", "Our DFT code, r²SCAN single point with band energies, 2 runs (4 atoms, 4×4×4 k-mesh): 3 s (bands at 11 k-points) and 4 s (bands at 32 k-points) on 4 vCPUs (AMD EPYC).", "Our DFT code, HSE06 single point with band energies (4 atoms, 4×4×4 k-mesh, bands at 1 k-point): 14 s on 16 vCPUs (AMD EPYC).", "Our DFT code, r²SCAN single point with band energies (4 atoms, 5×5×5 k-mesh, bands at 4 k-points): 5 s on 4 vCPUs (AMD EPYC).", "Our DFT code, r²SCAN DFPT Γ-point phonons, permittivity and Born charges with their ground state (4 atoms, 5×5×5 k-mesh, further k-points of its own for the field's response): 35 s on 4 vCPUs (AMD EPYC).", "pydefect, finite-size charge corrections, 15 runs: 2 to 3 s each on 4 vCPUs (Intel Xeon), summing to 34 s.", "Its runs, timed or not, include those on the perfect crystal, and any on an element, but not those behind its hull of competing phases."]}}